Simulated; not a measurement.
{"formula": "CeIr2", "space_group": "Fd-3m", "property": "relaxed structure and ground state", "method": {"name": "revPBE+D3", "program": "dft", "in_general": "The crystal is relaxed with density functional theory in a plane-wave PAW code, using revPBE+D3, with spin. That is revPBE, a GGA functional, with the D3(BJ) correction for dispersion forces. DFT starts from a learned potential's guess (PET-MAD or PET-OMat) where that lies near the starting structure, and from the starting structure too where the guess goes far. A few collinear magnetic orders are tried wherever a moment survives, and the relaxation keeps the starting symmetry unless such an order lowers it. All this is at 0 K, for perfectly ordered crystals, without zero-point energy, spin–orbit coupling or a Hubbard U."}, "notes": ["Ce's 4f electrons are in the valence. Functionals often place such levels poorly, and we haven't tested revPBE+D3 on them."], "structure": {"origin_choice": 2, "cell": {"a": 7.518}, "sites": [["Ce", "8a", 0.125, 0.125, 0.125], ["Ir", "16d", 0.5, 0.5, 0.5]], "relaxed_in": "revPBE+D3", "starting_structure": "a calculated one from the Materials Project", "before_relaxation": {"space_group": "Fd-3m", "origin_choice": 2, "cell": {"a": 7.595}, "sites": [["Ce", "8a", 0.125, 0.125, 0.125], ["Ir", "16d", 0.5, 0.5, 0.5]]}}, "values": {"volume_Å3_per_atom": 17.71, "density_g_per_cm3": 16.4, "formation_energy_eV_per_atom": -0.697, "band_gap_eV": 0.0, "magnetic_order": "none"}, "notes_on_the_results": {"notes": ["Relaxed CeIr₂: space group Fd-3m, 6 atoms in the primitive cell, 17.71 Å³ per atom, 16.40 g/cm³", "Neighbours: Ce has 12 Ir at 3.12 Å and 4 Ce at 3.26 Å. Ir has 6 Ir at 2.66 Å and 6 Ce at 3.12 Å [icosahedron].", "Formation energy: −0.697 eV per atom, from fcc Ce (space group Fm-3m) and fcc Ir (space group Fm-3m).", "Magnetism: no moments. No lower state came from starting with parallel or opposed spins.", "Band gap (revPBE+D3): none, so it is a metal. The density of states at the Fermi level, averaged over about 0.1 eV, is 1.66 per eV per atom."]}, "run_times": {"this_calculation": ["revPBE+D3 single point, 16 runs: from 2 s (6 atoms, 432 k-points, light settings) to 71 s (12 atoms, 256 k-points, spin-polarised, light settings) on 4 vCPUs, summing to 8.1 min.", "revPBE+D3 relaxation (6 atoms, 7×7×7 k-mesh, 5 steps): 6 s on 4 vCPUs (AMD EPYC).", "revPBE+D3 single point with band energies (6 atoms, 432 k-points, bands at 83 k-points): 9 s on 4 vCPUs (Intel Xeon).", "s-dftd3, D3 dispersion energies at several volumes (6 atoms): 1 s on 4 vCPUs (AMD EPYC).", "Together these used 33 vCPU-minutes."]}}